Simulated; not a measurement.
{"formula": "Rb3Al2(PO4)3", "space_group": "Cmc2_1", "property": "dielectric response", "method": {"name": "r²SCAN perturbation theory, at 0 K", "program": "dft", "known_error": "In our tests against measurements, in r²SCAN, electronic permittivities of main-group and closed-shell compounds were typically 4% too high (65 crystals), and static ones under 20 were 4% off (85, mostly measured at room temperature)."}, "notes": ["The indices and the reflectance, at normal incidence, hold well below the gap and above the vibrations, and the polarisability is by Clausius and Mossotti's relation. A single permittivity is a mean over directions, and the single index and the reflectance follow from the mean electronic permittivity. The principal indices are listed lowest first, and the birefringence is their spread.", "Tensors have x along a and y in the plane of a and b, and a Born tensor is that of the atom at its site's listed position, with a row for each direction of the field. An element's sites are numbered in the structure's order.", "The listed frequencies are harmonic, at Γ and transverse, with each degenerate set given once. Stability away from Γ wasn't calculated.", "The static permittivity is for a cell that keeps its shape, so it leaves out any part from a piezoelectric strain.", "The remaining notes are on the crystal's structure and ground state.", "A real form can lie above another if it is made at high pressure or temperature. DFT can also misrank two forms, as r²SCAN puts rutile above anatase, and hcp Co above bcc.", "The gap in r²SCAN is typically 20 to 30% too narrow, by our tests."], "caution": "Some of these results are doubtful; see the notes after them.", "structure": {"cell": {"a": 17.154, "b": 8.56, "c": 8.904}, "sites": [["Rb", "4a", 0, 0.1457, 0], ["Rb", "8b", 0.1137, 0.4482, 0.307], ["Al", "8b", 0.1675, 0.1565, 0.6539], ["P", "4a", 0, 0.2704, 0.5912], ["P", "8b", 0.2053, 0.1687, 0.9912], ["O", "4a", 0, 0.1938, 0.4387], ["O", "4a", 0, 0.4468, 0.5887], ["O", "8b", 0.0713, 0.2108, 0.6893], ["O", "8b", 0.1541, 0.3068, 0.0186], ["O", "8b", 0.1688, 0.0195, 0.059], ["O", "8b", 0.2111, 0.3115, 0.5561], ["O", "8b", 0.2181, 0.1332, 0.8221]], "relaxed_in": "r²SCAN", "starting_structure": "a measured one from the Crystallography Open Database"}, "values": {"static_permittivity": 5.53, "electronic_permittivity": 2.25, "ionic_permittivity": 3.28, "refractive_index": 1.5, "principal_refractive_indices": [1.495, 1.497, 1.508], "birefringence": 0.014, "reflectance_below_the_gap": 0.04, "electronic_polarisability_Å3_per_formula_unit": 22.9, "static_permittivity_tensor": [[5.53, 0, 0], [0, 5.45, 0], [0, 0, 5.6]], "electronic_permittivity_tensor": [[2.27, 0, 0], [0, 2.24, 0], [0, 0, 2.23]], "born_charges_e": [{"site": "Rb1", "mean": 1.23, "tensor": [[1.35, 0, 0], [0, 1.23, -0.03], [0, -0.07, 1.11]]}, {"site": "Rb2", "mean": 1.22, "tensor": [[1.21, -0.04, 0.03], [-0.06, 1.15, 0], [0.02, -0.04, 1.31]]}, {"site": "Al", "mean": 2.81, "tensor": [[2.86, -0.02, -0.26], [-0.08, 2.78, 0.19], [0.23, 0, 2.8]]}, {"site": "P1", "mean": 3.1, "tensor": [[3.48, 0, 0], [0, 2.97, -0.14], [0, -0.01, 2.86]]}, {"site": "P2", "mean": 3.37, "tensor": [[3.22, 0.05, 0.15], [0.27, 3.43, -0.09], [0.03, -0.07, 3.45]]}, {"site": "O1", "mean": -1.43, "tensor": [[-1.17, 0, 0], [0, -1.39, -0.19], [0, -0.31, -1.73]]}, {"site": "O2", "mean": -1.47, "tensor": [[-1.27, 0, 0], [0, -1.95, -0.08], [0, -0.02, -1.21]]}, {"site": "O3", "mean": -1.69, "tensor": [[-2.45, 0.48, -0.5], [0.46, -1.22, 0.17], [-0.47, 0.16, -1.39]]}, {"site": "O4", "mean": -1.43, "tensor": [[-1.43, 0.33, 0.01], [0.35, -1.63, -0.12], [0.04, -0.11, -1.22]]}, {"site": "O5", "mean": -1.71, "tensor": [[-1.25, -0.42, 0.2], [-0.4, -2.52, 0.75], [0.18, 0.78, -1.35]]}, {"site": "O6", "mean": -1.64, "tensor": [[-2.17, -0.34, 0.57], [-0.39, -1.37, 0.31], [0.56, 0.29, -1.38]]}, {"site": "O7", "mean": -1.65, "tensor": [[-1.19, 0.08, -0.09], [0.09, -1.05, -0.12], [-0.15, -0.18, -2.72]]}], "infrared_active_frequencies_cm-1": [21, 45, 51, 56, 57, 63, 64, 67, 73, 79, 83, 88, 90, 92, 94, 94, 99, 102, 121, 123, 125, 127, 128, 139, 141, 162, 162, 167, 169, 178, 181, 201, 211, 220, 221, 247, 303, 306, 351, 357, 378, 380, 391, 395, 412, 418, 426, 443, 444, 451, 454, 466, 482, 504, 516, 523, 526, 527, 577, 587, 588, 670, 682, 684, 694, 696, 697, 735, 743, 746, 939, 1001, 1005, 1012, 1026, 1038, 1042, 1063, 1066, 1069, 1095, 1096, 1141, 1145, 1166, 1168, 1188, 1199, 1208], "permittivity_that_each_adds": [0.05, 0.0, 0.15, 0.05, 0.03, 0.06, 0.16, 0.11, 0.03, 0.06, 0.14, 0.0, 0.01, 0.02, 0.1, 0.29, 0.07, 0.24, 0.14, 0.08, 0.04, 0.0, 0.04, 0.05, 0.04, 0.01, 0.02, 0.01, 0.1, 0.01, 0.0, 0.11, 0.01, 0.04, 0.05, 0.02, 0.0, 0.03, 0.0, 0.0, 0.01, 0.0, 0.02, 0.01, 0.01, 0.0, 0.07, 0.07, 0.0, 0.0, 0.02, 0.03, 0.0, 0.01, 0.1, 0.06, 0.03, 0.0, 0.0, 0.0, 0.02, 0.0, 0.01, 0.0, 0.0, 0.0, 0.02, 0.02, 0.02, 0.0, 0.11, 0.0, 0.02, 0.03, 0.03, 0.05, 0.0, 0.03, 0.01, 0.0, 0.01, 0.01, 0.02, 0.0, 0.0, 0.03, 0.02, 0.0, 0.01], "other_optical_frequencies_cm-1": [61, 63, 71, 84, 92, 102, 111, 137, 144, 165, 205, 207, 284, 381, 385, 401, 480, 499, 510, 617, 645, 705, 712, 943, 1013, 1079, 1155, 1189], "highest_polar_longitudinal_frequency_cm-1": 1232}, "ground_state": {"method": "r²SCAN", "program": "dft", "energy_above_hull_meV_per_atom": 6, "magnetic_order": "none"}, "notes_on_the_results": {"notes": ["Of the 3.28 that the ions add to the mean permittivity, 0.29 comes from the vibration at 94 cm⁻¹ (kinetic energy 74% Rb and 15% O). The lowest vibration that adds 0.1 or more is at 51 cm⁻¹ (92% Rb), and adds 0.15. The polar vibrations' mean frequency, weighted by what each adds and taken over inverse squares, is 102 cm⁻¹. That leaves out those under 51 cm⁻¹, which together add only 0.05.", "The lowest optical vibration's kinetic energy is 93% O, and the highest one's 57% O and 43% P.", "The lowest vibration at Γ, at 21 cm⁻¹, is too near zero to tell whether the crystal would distort.", "The remaining notes are on the crystal's structure and ground state.", "The crystal lies 6 meV per atom above another structure of this formula, one built by analogy with a form of Tl₃Al₂P₃O₁₂, in space group Pnma."]}, "run_times": {"this_property": ["r²SCAN DFPT Γ-point phonons, permittivity and Born charges with their ground state (40 atoms, 3×3×3 k-mesh, further k-points of its own for the field's response): 3.6 min on 16 vCPUs (Intel Xeon)."]}}